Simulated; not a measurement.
{"formula": "MgAl2Te3Se", "space_group": "P1", "property": "lattice thermal conductivity", "of": {"temperature_K": 600}, "method": {"name": "the phonons' Boltzmann equation with three-phonon, four-phonon and isotope scattering, and wave-like tunnelling between branches, on forces from r²SCAN+rVV10", "program": "The DFT code, phono3py 4.13 and FourPhonon 1.3, with our own scripts for the force constants", "known_error": "In our test of r²SCAN near 300 K on 44 crystals that are bonded in three dimensions, it lay typically 13% above single crystals' measured values and 50% above polycrystals', and one in ten was off by a factor of 2."}, "notes": ["Te and Se are ordered here on sites with like surroundings, over which a real sample may mix them at random. The conductivity is the ordered model's. Scattering by disorder is left out, so the disordered alloy's may be several times lower, above all where it mixes unlike masses.", "The conductivity is a mean over directions, for the perfect lattice as it is at 0 K, whether or not that survives to this temperature.", "The force constants were fitted to the forces in 296 randomly displaced supercells, with Born charges found by perturbation theory with r²SCAN.", "The strongest bonds set the cubic forces' share, which says little of a loosely held atom.", "The carriers' medians are weighted by the heat that each mode carries, and that of the free path needn't be the product of the other two. These medians follow whichever modes still carry the heat, so more scattering can raise them.", "Branches are counted from the lowest at each wavevector.", "The phonons' mesh has 1,573 wavevectors, and a listed mode's share of the heat is that of all its equivalent wavevectors together. The modes nearest Γ also stand for the longer waves that the mesh misses, so their shares, and those of the lowest frequencies, depend on the mesh. The four-phonon rates are sampled at random, so the lifetime and share of a mode that is scattered mostly that way can be far off.", "Tunnelling between branches is in the conductivity, and is left out of the shares of the heat and of the medians.", "An element's sites are numbered in the order in which the structure lists them.", "Wavevectors q are in the reciprocal axes of the conventional cell.", "The values leave out spin–orbit coupling.", "The remaining notes are on the crystal's structure and ground state.", "The gap in r²SCAN+rVV10 is typically 20 to 30% too narrow, by our tests.", "With spin–orbit coupling a gap in r²SCAN+rVV10 is usually too narrow, so it needn't be nearer the real one than the gap without."], "values": {"conductivity_W_per_m_K": 2.7, "conductivity_by_axis_W_per_m_K": {"a": 2.4, "b": 2.5, "c": 3.0}, "principal_conductivities_W_per_m_K": [2.3, 2.5, 3.3], "isotopically_pure_conductivity_W_per_m_K": 2.8, "conductivity_in_100_nm_grains_W_per_m_K": 1.8, "conductivity_by_axis_within_one_100_nm_grain_W_per_m_K": {"a": 1.6, "b": 1.6, "c": 2.0}, "frequency_below_which_heat_is_carried_in_100_nm_grains_cm-1": {"50%": 41, "90%": 89}, "percent_of_heat_by_the_lowest_three_branches_in_100_nm_grains": 72, "lattice_thermal_diffusivity_mm2_per_s": 2.0, "isochoric_heat_capacity_MJ_per_m3_K": 1.33, "heat_carriers": {"median_free_path_nm": 42, "median_speed_km_per_s": 2.0, "median_lifetime_ps": 20, "percent_of_heat_capacity_that_carries_half_the_heat": 1.2}, "frequency_below_which_heat_is_carried_cm-1": {"50%": 35, "90%": 82}, "percent_of_heat_by_frequency_cm-1": {"0 to 10": 4, "10 to 20": 18, "20 to 30": 19, "30 to 40": 21, "40 to 50": 14, "50 to 60": 5, "60 to 70": 4, "70 to 80": 4, "80 to 90": 5, "90 to 100": 2, "over 100": 4}, "percent_of_heat_by_branch": {"1": 32, "2": 28, "3": 21, "4": 2, "5": 2, "6": 3, "7 to 21": 12}, "modes_that_carry_the_most_heat": [{"branch": 1, "at": "q = (0, 1/11, 0)", "equivalent_wavevectors": 2, "frequency_cm-1": 9, "speed_km_per_s": 2.4, "lifetime_ps": 150, "percent_of_heat": 1.5}, {"branch": 1, "at": "q = (0, 1/11, −1/11)", "equivalent_wavevectors": 2, "frequency_cm-1": 10, "speed_km_per_s": 2.6, "lifetime_ps": 120, "percent_of_heat": 1.5}, {"branch": 1, "at": "q = (1/13, 0, 0)", "equivalent_wavevectors": 2, "frequency_cm-1": 9, "speed_km_per_s": 2.6, "lifetime_ps": 140, "percent_of_heat": 1.5}, {"branch": 3, "at": "q = (1/13, 0, 0)", "equivalent_wavevectors": 2, "frequency_cm-1": 17, "speed_km_per_s": 3.6, "lifetime_ps": 61, "percent_of_heat": 1.2}, {"branch": 3, "at": "q = (0, 0, 1/11)", "equivalent_wavevectors": 2, "frequency_cm-1": 18, "speed_km_per_s": 3.5, "lifetime_ps": 58, "percent_of_heat": 1.1}, {"branch": 3, "at": "q = (1/13, 0, −1/11)", "equivalent_wavevectors": 2, "frequency_cm-1": 21, "speed_km_per_s": 3.9, "lifetime_ps": 42, "percent_of_heat": 1.1}, {"branch": 2, "at": "q = (0, 0, 1/11)", "equivalent_wavevectors": 2, "frequency_cm-1": 13, "speed_km_per_s": 2.6, "lifetime_ps": 96, "percent_of_heat": 1.0}, {"branch": 3, "at": "q = (0, 1/11, 0)", "equivalent_wavevectors": 2, "frequency_cm-1": 22, "speed_km_per_s": 3.9, "lifetime_ps": 37, "percent_of_heat": 1.0}], "heat_capacity_weighted_anharmonic_linewidth_percent_of_frequency": 1.9, "cubic_forces_at_classical_thermal_displacements_percent_of_harmonic": 26, "four_phonon_percent_of_heat_carrying_phonons_scattering": 15, "tunnelling_percent_of_conductivity": 3}, "structure": {"cell": {"a": 6.065, "b": 6.126, "c": 7.12, "alpha": 115.15, "beta": 113.92, "gamma": 90.99}, "sites": [["Mg", "1a", 0, 0, 0], ["Al", "1a", 0.5259, 0.5261, 0.0039], ["Al", "1a", 0.7603, 0.286, 0.5198], ["Te", "1a", 0.1463, 0.1438, 0.7357], ["Te", "1a", 0.4037, 0.8854, 0.2825], ["Te", "1a", 0.9043, 0.4293, 0.2813], ["Se", "1a", 0.6249, 0.6222, 0.7473]], "relaxed_in": "r²SCAN+rVV10", "starting_structure": "a calculated one from the Open Quantum Materials Database"}, "ground_state": {"method": "r²SCAN+rVV10", "program": "dft", "energy_above_hull_meV_per_atom": 10, "magnetic_order": "none"}, "notes_on_the_results": {"notes": ["The direction of the lowest principal value lies 39° from a.", "The conductivity would be 20% higher without four-phonon scattering, and 1% lower in the relaxation-time approximation.", "Our own correction for the longest sound waves, which phono3py's mesh samples poorly, gives 10% of the conductivity.", "The grains' walls are taken to scatter every phonon. The conductivity in grains includes 0.07 W/(m K) of tunnelling, which was calculated again with the walls' scattering added to the modes' widths. The values by axis within one grain include tunnelling.", "By the fitted force constants, the lowest optical mode at Γ is 62 cm⁻¹, with 80% of its kinetic energy on Te (35% on Te2 and 27% on Te3); and the lowest mode of the waves that double the cell, at q = (1/2, 0, 1/2), is 37 cm⁻¹, with 80% of its kinetic energy on Te (32% on Te1 and 27% on Te2). Under 40 cm⁻¹ the fit can be off by tens of cm⁻¹, and can hide a weak instability. A mode can be low because its atoms are heavy, so these shares needn't show which atom is held most loosely.", "A separate calculation of its harmonic spectrum, by frozen waves, found no imaginary mode at its own wavevectors."]}, "run_times": {"this_property": ["Drawing of randomly displaced supercells: 2 s on 4 vCPUs (AMD EPYC).", "r²SCAN+rVV10 single point, 204 runs: from 5 s (35 atoms, 6 k-points) to 15 s (28 atoms, 12 k-points) on 16 vCPUs (AMD EPYC), summing to 35 min.", "r²SCAN+rVV10 single point, 96 runs (21 atoms): from 16 s (9 k-points) to 27 s (12 k-points) on 4 vCPUs (AMD EPYC), summing to 34 min.", "r²SCAN DFPT permittivity and Born charges with their ground state (7 atoms, 96 k-points, further k-points of its own for the field's response): 24 s on 16 vCPUs (AMD EPYC).", "phono3py and FourPhonon, phonon Boltzmann transport with three-phonon scattering and randomly sampled four-phonon processes, after a fit of force constants to given forces (7 atoms, 1,573 three-phonon q-points): 14 min on 16 vCPUs (AMD EPYC).", "Together these used 15 vCPU-hours."]}}